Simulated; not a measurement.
{"fragment": "AlCl3", "formula": "AlCl3", "face": "Al₃Ta(110)", "about": "Part of a network of reactions for the thermal atomic layer deposition of Al3Ta on itself. The slab was cut from the crystal at rev-vdW-DF2's lattice (a = 3.846, c = 8.550 Å), and is 8.1 Å thick, with its lowest 57% of atoms held and Al outermost. In rev-vdW-DF2 it had the lowest surface energy of 23 endings of 9 low-index faces that aren't polar, each in its smallest cell, at chemical potentials midway between those of the film's equilibria with its two neighbouring solids. In rev-vdW-DF2's tests of this slab with Cl, CO and an adatom, a finer k-mesh than the energies' moved an energy of adsorption by up to 0.01 eV (0.7%), a wider cell (where the site was the same) by 0.01 eV (0.6%), and more held layers by 0.04 eV (2.3%), where the percentages are of those energies' mean size.", "method": "Plane-wave PAW DFT. rev-vdW-DF2 made the structures and vibrations, from starts that learned potentials proposed, and r²SCAN+rVV10, optB88-vdW and RPBE are single points on those structures. optB88-vdW is close kin to rev-vdW-DF2, so their agreement shows little, and RPBE has no dispersion, so it binds large fragments too weakly. A star marks what is adsorbed. Each fragment is alone in its cell on a clean face, where a film that grows is crowded and rough. Energies are electronic, with no zero-point energy unless they say so. The slab is Al66Ta18, with its lowest 48 atoms held, in a cell of 1.40 nm² by 25 Å, with a dipole correction. Its k-mesh is 2×2 shifted for structures and 3×3 for energies, which are extrapolated from a Gaussian smearing of 0.2 eV. Each energy had a search for lower electronic states. rev-vdW-DF2's also tested for a magnet, and the other methods have spin only where it found one. Free molecules and solids were relaxed in rev-vdW-DF2 too, in cells and meshes of their own, and each method has one cutoff for them and the slab. Atoms count as bonded within 1.22 times the sum of their covalent radii plus 0.1 Å, and hollows of different stacking aren't told apart. Wavenumbers are with the slab held still, so by the reduced mass the stretch of a bond to one of its atoms is too low, by up to about half where that atom is much the lighter.", "search": "The learned potential PET-MAD relaxed 112 starts, which were made by bringing the free molecule down onto the face, and as that could put its centre on the slab, 48 more that were docked. It then tried 64 changes to the lowest. Another learned potential relaxed 144 more starts. DFT relaxed 4 of the proposed structures.", "known_errors": ["Against 9 binding energies of H, O and small molecules on Ru, Rh and Ir, derived from measurements, the mean absolute error was 0.33 eV (29% of the mean size) in rev-vdW-DF2, 0.49 (43%) in r²SCAN+rVV10, 0.33 (29%) in optB88-vdW and 0.29 (25%) in RPBE. In rev-vdW-DF2, all of them were too strong. RPBE's error is mostly that of NH₃ and two alkanes, which it binds too weakly or not at all. In rev-vdW-DF2, 7 differences between them of over 0.2 eV (0.61 on average) were 25% off, and 100% had the right sign. So rev-vdW-DF2 missed our pass mark (0.2 eV and 25%, with differences under 50% off and 85% right in sign). Trends between faces are barely tested. No measured case had a halogen, a precursor or a large ligand, or was on Mo or a compound.", "In all 26 whole reactions that were checked against tabulated enthalpies (of metal halides, carbonyls and RuO₄), all four methods put the way from the gaseous precursor to the film too far uphill, by a mean 1.6 to 1.9 eV a molecule (47% to 57% of the mean size). Their spread doesn't show this error, and how it's shared among the steps is unknown.", "A random 75 early fragments were searched again, about three times as hard and from another seed. In rev-vdW-DF2 that found a state over 0.1 eV lower (3% of a mean formation energy) in 6 of them, by at most 0.8 eV. The larger ones among them had had about 50 to 65 starts on PET-MAD, where later ones have 112."], "first_starts_that_became_something_else_on_PET-MAD": {"AlCl2* + Cl*": 1}, "adsorption_energy_eV": {"reaction": "AlCl3(g) → AlCl3*", "rev-vdW-DF2": -2.32, "r²SCAN+rVV10": -2.44, "optB88-vdW": -2.3, "RPBE": -1.45, "range": "0.99 eV, 47% of their mean size (0.14 eV without RPBE)", "signs": "agree"}, "formation_energy_eV": {"reaction": "Al(solid) + 3 HCl(g) → AlCl3* + 1.5 H2(g)", "rev-vdW-DF2": -5.32, "r²SCAN+rVV10": -5.56, "optB88-vdW": -5.59, "RPBE": -4.34, "range": "1.25 eV, 24% of their mean size (0.27 eV without RPBE)", "signs": "agree"}, "desorption": {"about": "Whole, by detailed balance with an ideal gas, assuming that every collision sticks with no barrier, on 15 sites a nm². It may react sooner. The adsorbate's atoms vibrate harmonically on a rigid slab, with imaginary modes and those under 50 cm⁻¹ raised to that, which understates the entropy of what is loosely bound.", "°C": [200, 300, 400], "rev-vdW-DF2_zero_point_change_on_adsorbing_eV": 0.01, "free_energy_of_adsorption_at_10_Pa_eV": {"rev-vdW-DF2": [-1.05, -0.8, -0.55], "r²SCAN+rVV10": [-1.17, -0.92, -0.67], "optB88-vdW": [-1.04, -0.78, -0.54], "RPBE": [-0.19, 0.07, 0.31]}, "log10_rate_constant_per_s": {"rev-vdW-DF2": [-7.3, -3.2, -0.4], "r²SCAN+rVV10": [-8.6, -4.3, -1.3], "optB88-vdW": [-7.2, -3.1, -0.3], "RPBE": [1.9, 4.4, 6.1], "range": [10.5, 8.7, 7.4], "range_without_RPBE": [1.4, 1.2, 1.0]}}, "in_rev-vdW-DF2": {"bonded": "Al to 4 Al and 1 Ta; Cl to 1 Al (×2)", "bonds_to_the_slab_Å": {"Al1–Ta(s)": [2.74], "Al1–Al(s)": [2.96, 2.96, 3.02, 3.02], "Cl2–Al(s)": [2.39], "Cl3–Al(s)": [2.39]}, "own_bonds_Å": {"Al1–Cl2": 2.34, "Al1–Cl3": 2.34, "Al1–Cl4": 2.17}, "bader_charge_e": -1.0, "bader_charges_e": {"Al1": 1.55, "Cl2": -0.87, "Cl3": -0.87, "Cl4": -0.82}, "work_function_eV": {"clean": 4.01, "with_it": 4.57}, "d_band_centre_of_the_bonded_atoms_when_clean_eV": 0.47, "largest_move_of_a_slab_atom_Å": 0.11, "wavenumbers_cm-1": "30 58 61 95 129 148 172 176 203 321 323 449", "structure_Å": "Al1 0.00 0.00 1.53; Cl2 -1.25 1.75 2.44; Cl3 -1.25 -1.75 2.44; Cl4 1.75 0.00 2.81; Ta(s) 0.01 0.00 -1.21; Al(s) -1.40 2.18 0.10; Al(s) 1.41 -2.15 -0.06; Al(s) 1.41 2.15 -0.06; Al(s) -1.40 -2.18 0.10"}, "run_times": ["a search for a fragment's poses with the learned potential PET-MAD (88 atoms): 585 s on 16 vCPUs (Intel Xeon).", "relaxations with a learned potential, and not DFT (88 atoms): 23 s on one shared H100.", "rev-vdW-DF2 relaxation of a slab, 5 runs (84 to 88 atoms): 35 to 354 s each on 16 vCPUs (AMD EPYC, Intel Xeon).", "rev-vdW-DF2 single point on a slab, with a search for lower electronic states, 3 runs (84 to 88 atoms): 18 to 301 s each on 16 vCPUs (AMD EPYC).", "r²SCAN+rVV10 single point on a slab, with a search for lower electronic states, 2 runs (84 to 88 atoms): 114 to 126 s each on 16 vCPUs (AMD EPYC).", "optB88-vdW single point on a slab, with a search for lower electronic states, 2 runs (84 to 88 atoms): 29 to 129 s each on 16 vCPUs (AMD EPYC, Intel Xeon).", "RPBE single point on a slab, with a search for lower electronic states, 2 runs (84 to 88 atoms): 28 to 38 s each on 16 vCPUs (AMD EPYC).", "rev-vdW-DF2 force constants of an adsorbate by finite differences in the DFT code (88 atoms): 365 s on 16 vCPUs (AMD EPYC)."]}